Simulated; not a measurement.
{"formula": "ZnSeO4", "space_group": "Cmcm", "property": "elastic stiffness", "method": {"name": "r²SCAN, from the stresses under strains of about 1% with the atoms relaxed, at 0 K", "program": "dft", "known_error": "In our tests of r²SCAN on semiconductors and insulators without moments, the bulk modulus was typically 6% from the measured one (167 crystals), and the shear modulus 4%, mostly too high (57)."}, "notes": ["The constants are the independent ones, in Voigt's notation, with x along a and y in the plane of a and b.", "The first three moduli are a polycrystal's, as Hill's means of Reuss's and Voigt's bounds, and they give the sound speeds and the Debye temperature. The hydrostatic bulk modulus is a single crystal's, in the limit of zero pressure. The minimum conductivity is Cahill's estimate of what vibrations alone would carry in the same solid fully disordered, at high temperature, and isn't the crystal's.", "An elastically stable crystal can still have unstable vibrations.", "The remaining notes are on the crystal's structure and ground state.", "The gap in r²SCAN is typically 20 to 30% too narrow, by our tests."], "structure": {"cell": {"a": 5.482, "b": 8.143, "c": 6.526}, "sites": [["Zn", "4a", 0, 0, 0], ["Se", "4c", 0, 0.3509, 0.25], ["O", "8f", 0, 0.2437, 0.0391], ["O", "8g", 0.2456, 0.4723, 0.25]], "relaxed_in": "r²SCAN", "starting_structure": "a calculated one from the Open Quantum Materials Database"}, "values": {"bulk_modulus_GPa": 70.6, "shear_modulus_GPa": 38.1, "young_modulus_GPa": 96.8, "poisson_ratio": 0.27, "elastically_stable": true, "elastic_constants_GPa": {"C11": 194, "C12": 59.4, "C13": 44.2, "C22": 108, "C23": 39.7, "C33": 87.7, "C44": 41.7, "C55": 35.5, "C66": 36.8}, "density_g_per_cm3": 4.75, "hydrostatic_bulk_modulus_GPa": 66.0, "bulk_modulus_bounds_GPa": [66.0, 75.1], "shear_modulus_bounds_GPa": [36.9, 39.2], "universal_anisotropy_index": 0.45, "bulk_over_shear_modulus": 1.85, "young_moduli_along_x_y_z_GPa": [154, 81.1, 70.0], "linear_compressibilities_along_x_y_z_per_TPa": [1.66, 5.35, 8.14], "longitudinal_sound_speed_km_per_s": 5.05, "transverse_sound_speed_km_per_s": 2.83, "mean_sound_speed_km_per_s": 3.15, "debye_temperature_K": 408, "minimum_lattice_thermal_conductivity_W_per_m_K": 1.1}, "ground_state": {"method": "r²SCAN", "program": "dft", "energy_above_hull_meV_per_atom": 0, "magnetic_order": "none"}, "run_times": {"this_property": ["r²SCAN relaxation in a fixed cell for the elastic constants, 7 runs (12 atoms, 144 k-points): from 7 s (2 steps) to 16 s (5 steps) on 16 vCPUs (AMD EPYC), summing to 89 s."]}}